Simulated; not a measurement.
{"formula": "Ba2InTeS5", "space_group": "Cmc2_1", "property": "electric field gradients and quadrupole couplings", "method": {"name": "r²SCAN+rVV10", "program": "dft", "known_error": "In our tests on 74 crystals, 83 quadrupole couplings of various elements lay typically 10% from the measured ones, and within 25% four times in five, though small ones can be far off."}, "notes": ["The gradients are for atoms at rest. Vzz is the tensor's principal value of largest size. A coupling is the size of eQVzz/h, for the isotope's tabulated quadrupole moment Q (Stone, IAEA, INDC(NDS)-0833, 2021). A site's number counts its element's sites in the structure's order.", "Spin–orbit coupling is left out, which can move the gradients at and beside In and Te. In our tests it moved some heavy elements' by next to nothing, and Bi's in Bi₂Se₃ by over half."], "caution": "Some of these results are doubtful; see the notes after them.", "structure": {"cell": {"a": 4.367, "b": 17.9, "c": 12.502}, "sites": [["Ba", "4a", 0, 0.106, 0], ["Ba", "4a", 0, 0.1362, 0.3829], ["In", "4a", 0, 0.4364, 0.2496], ["Te", "4a", 0, 0.2218, 0.6574], ["S", "4a", 0, 0.0482, 0.6453], ["S", "4a", 0, 0.2826, 0.0519], ["S", "4a", 0, 0.3149, 0.3454], ["S", "4a", 0, 0.3555, 0.6881], ["S", "4a", 0, 0.4869, 0.9121]], "relaxed_in": "r²SCAN+rVV10", "starting_structure": "a calculated one from the Alexandria database"}, "values": {"sites": {"Ba1": {"Vzz_1e21_V_per_m2": 4.94, "asymmetry": 0.62, "isotope": "137Ba", "quadrupole_coupling_size_MHz": 28.2, "highest_NQR_line_MHz": 15.0}, "Ba2": {"Vzz_1e21_V_per_m2": 6.27, "asymmetry": 0.48, "isotope": "137Ba", "quadrupole_coupling_size_MHz": 35.8, "highest_NQR_line_MHz": 18.6}, "In": {"Vzz_1e21_V_per_m2": -3.19, "asymmetry": 0.16, "Vzz_axis": "at 23° to its shortest bond (to S)", "isotope": "115In", "quadrupole_coupling_size_MHz": 59.6, "highest_NQR_line_MHz": 9.91}, "Te": {"Vzz_1e21_V_per_m2": -61.2, "asymmetry": 0.25}, "S1": {"Vzz_1e21_V_per_m2": 10.0, "asymmetry": 0.42, "isotope": "33S", "quadrupole_coupling_size_MHz": 16.8, "highest_NQR_line_MHz": 8.65}, "S2": {"Vzz_1e21_V_per_m2": 18.1, "asymmetry": 0.63, "isotope": "33S", "quadrupole_coupling_size_MHz": 30.4, "highest_NQR_line_MHz": 16.2}, "S3": {"Vzz_1e21_V_per_m2": 8.19, "asymmetry": 0.12, "isotope": "33S", "quadrupole_coupling_size_MHz": 13.7, "highest_NQR_line_MHz": 6.89}, "S4": {"Vzz_1e21_V_per_m2": 17.7, "asymmetry": 0.05, "isotope": "33S", "quadrupole_coupling_size_MHz": 29.7, "highest_NQR_line_MHz": 14.8}, "S5": {"Vzz_1e21_V_per_m2": 9.43, "asymmetry": 0.08, "isotope": "33S", "quadrupole_coupling_size_MHz": 15.8, "highest_NQR_line_MHz": 7.92}}}, "ground_state": {"method": "r²SCAN+rVV10", "program": "dft", "energy_above_hull_meV_per_atom": 62, "magnetic_order": "none"}, "notes_on_the_results": {"notes": ["By Löwdin's projections, In's p orbital along the axis of Vzz holds 0.53 electrons, and the two across it 0.52 each on average. These counts move charge from anions to cations, so they compare only between sites with like neighbours, and to about 0.03 electron. In our tests an imbalance of under 0.2 electron followed the gradient poorly.", "At Ba1, Ba2, Te, S1, S2, S3, S4 and S5, a coarser mesh of k-points may change the gradient by up to a quarter, or by 0.04 × 10²¹ V/m² where it is small."]}, "run_times": {"this_property": ["r²SCAN+rVV10 single point with electric field gradients, 2 runs (18 atoms): 29 s (180 k-points) and 35 s (432 k-points) on 16 vCPUs (AMD EPYC).", "r²SCAN+rVV10 single point (18 atoms, 180 k-points): 33 s on 16 vCPUs (AMD EPYC).", "Together these used 26 vCPU-minutes."]}}